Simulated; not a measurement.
{"formula": "Cs2Rb3KH6", "space_group": "C2/m", "property": "relaxed structure and formation energy", "method": {"name": "r²SCAN+rVV10", "program": "dft"}, "notes": ["A learned potential took the relaxation's first steps, and DFT finished it. No distortion of lower symmetry was looked for, except any that an order of spins or orbitals brings, so the crystal may be unstable against one.", "The hull is built from a list of measured and predicted phases of these elements, in the same method. Most of those were relaxed by a learned potential and then loosely by DFT, which in a few left the potential's cell as it was.", "The formation energy leaves out zero-point energy, which matters with so much hydrogen.", "A label such as Rb1 counts that element's sites, in the structure's order.", "The formation energy is relative to bcc Cs, bcc Rb, bcc K and H₂ molecules.", "Our list of phases has no other structure of this formula, so none was compared.", "The gap in r²SCAN+rVV10 is typically 20 to 30% too narrow, by our tests."], "values": {"formation_energy_eV_per_atom": -0.278, "energy_above_hull_meV_per_atom": 13, "cohesive_energy_eV_per_atom": 1.86, "band_gap_eV": 2.92, "gap_is_direct": false, "least_direct_gap_eV": 2.94, "density_g_per_cm3": 2.88, "volume_Å3_per_atom": 27.26, "magnetic_order": "none", "dimensions_of_bonding": 3, "is_polar": false, "nearest_neighbours_Å": {"Rb–H": 2.91, "K–H": 2.93, "Cs–H": 3.07}, "neighbours": {"Cs": "6 H (3 at 3.07, 1 at 3.10 and 2 at 3.11 Å) [CsH₆ octahedron, angles 86 to 94°]", "Rb1": "6 H (2 at 2.91 and 4 at 3.08 Å) [RbH₆ octahedron, angles 87 to 93°]", "Rb2": "6 H at 2.92 to 3.13 Å [RbH₆ octahedron]", "K": "6 H (2 at 2.93 and 4 at 2.94 Å) [KH₆ octahedron]", "H1": "3 Rb (1 at 2.91 and 2 at 2.95 Å) and 3 Cs (1 at 3.10 and 2 at 3.11 Å)", "H2": "3 Rb (2 at 2.92 and 1 at 3.13 Å), 1 K at 2.93 Å and 2 Cs at 3.07 Å", "H3": "2 K at 2.94 Å, 3 Rb (1 at 2.94 and 2 at 3.08 Å) and 1 Cs at 3.07 Å"}, "lowest_mixture_of_other_formulas": [{"formula": "RbH", "space_group": "Fm-3m", "share_of_atoms": 0.5, "formation_energy_eV_per_atom": -0.279, "structure_is_from": "the Materials Project"}, {"formula": "CsH", "space_group": "Pm-3m", "share_of_atoms": 0.333, "formation_energy_eV_per_atom": -0.3, "structure_is_from": "the Materials Project"}, {"formula": "KH", "space_group": "Fm-3m", "share_of_atoms": 0.167, "formation_energy_eV_per_atom": -0.309, "structure_is_from": "the Materials Project"}], "energy_above_that_mixture_meV_per_atom": 13}, "structure": {"cell": {"a": 18.569, "b": 4.235, "c": 8.548, "beta": 103.29}, "sites": [["Cs", "4i", 0.3324, 0, 0.167], ["Rb", "2a", 0, 0, 0], ["Rb", "4i", 0.3351, 0, 0.6619], ["K", "2c", 0, 0, 0.5], ["H", "4i", 0.1609, 0, 0.0955], ["H", "4i", 0.1618, 0, 0.571], ["H", "4i", 0.4976, 0, 0.7368]], "relaxed_in": "r²SCAN+rVV10", "before_relaxation": {"source": "a calculated one from the Alexandria database", "space_group": "C2/m", "cell": {"a": 18.745, "b": 4.282, "c": 8.612, "beta": 103.24}, "sites": [["Cs", "4i", 0.3333, 0, 0.17], ["Rb", "2a", 0, 0, 0], ["Rb", "4i", 0.3363, 0, 0.6634], ["K", "2c", 0, 0, 0.5], ["H", "4i", 0.161, 0, 0.0929], ["H", "4i", 0.1619, 0, 0.57], ["H", "4i", 0.4979, 0, 0.7376]]}}, "notes_on_the_results": {"notes": ["The CsH in the mixture lies 7 meV per atom below a measured form, which is in space group Fm-3m (COD 9008622).", "No moments survive from a start with parallel spins.", "The band gap is indirect, from Γ to the zone-boundary point k = (0.5, 0.5, 0). The least direct gap lies at the zone-boundary point k = (1, 0, 0). Here k is in the reciprocal axes of the conventional cell."], "on_the_method": {"known_error": "On compounds with a large volume per atom in our tests, it missed measured formation enthalpies by 0.06 eV per atom and volumes by 1.7% on average. Its competing phases and elements may have used any of our builds. Put on one zero, their energies agreed within 0.13 meV per atom in nine of ten, but about one magnetic run in fifty ended in another state."}}, "run_times": {"relaxation_and_ground_state": ["The learned potential PET-MAD, first guess at the structure, which DFT may not use (12 atoms): 12 s on 4 vCPUs (AMD EPYC).", "r²SCAN+rVV10 single point (12 atoms, 36 k-points, spin-polarised): 20 s on 4 vCPUs (Intel Xeon).", "r²SCAN+rVV10 single point (12 atoms, 135 k-points): 7 s on 16 vCPUs (Intel Xeon).", "r²SCAN+rVV10 relaxation (12 atoms, 36 k-points, 5 steps): 8 s on 16 vCPUs (Intel Xeon).", "r²SCAN+rVV10 single point with band energies, 2 runs (12 atoms, 36 k-points): 9 s (bands at 34 k-points) and 11 s (bands at 64 k-points) on 16 vCPUs (Intel Xeon).", "Together these used 11 vCPU-minutes."]}}